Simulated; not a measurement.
{"formula": "RbZnIF2", "space_group": "Cmcm", "property": "band gap", "method": {"name": "HSE06, without phonons or spin–orbit coupling, but for the values that name the coupling", "program": "dft"}, "notes": ["The change that spin–orbit coupling makes to the gap is from HSE06 made self-consistent with it.", "Coordinates of k are in the reciprocal axes of the conventional cell."], "structure": {"cell": {"a": 6.7, "b": 13.595, "c": 5.688}, "sites": [["Rb", "4c", 0, 0.1081, 0.25], ["Zn", "4c", 0, 0.5396, 0.25], ["I", "4c", 0, 0.7291, 0.25], ["F", "8e", 0.3041, 0, 0]], "relaxed_in": "r²SCAN+rVV10", "starting_structure": "a calculated one from the Alexandria database"}, "values": {"band_gap_eV": 4.34, "gap_type": "indirect, but nearly direct", "valence_top_at": "zone-boundary point k = (0, 1, 0)", "conduction_bottom_at": "Γ", "least_direct_gap_eV": 4.36, "least_direct_gap_at": "Γ", "band_gap_with_spin_orbit_eV": 4.08, "gap_type_with_spin_orbit": "direct, or nearly so", "least_direct_gap_with_spin_orbit_eV": 4.08}, "ground_state": {"method": "r²SCAN+rVV10", "program": "dft", "energy_above_hull_meV_per_atom": 82, "band_gap_eV": 3.58, "band_gap_with_spin_orbit_eV": 3.34, "magnetic_order": "none"}, "notes_on_the_results": {"on_the_method": {"known_error": "In our tests on ten ionic halides to which it gave 4 to 6 eV, HSE06 was 1.1 to 2.6 eV narrower than the measured band gap."}}, "run_times": {"this_property": ["HSE06 single point with band energies, 2 runs (10 atoms): 11 s (3×3×3 k-mesh, bands at 1 k-point) and 12 s (32 k-points, bands at 2 k-points) on 16 vCPUs.", "HSE06+SOC single point with band energies (10 atoms, 3×3×3 k-mesh, bands at 1 k-point): 95 s on 16 vCPUs (Intel Xeon).", "Together these used 31 vCPU-minutes."]}}